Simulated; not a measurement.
{"series": "infrared bands: on several surfaces: first HfCl₄ binds at X–H and loses Cl as HCl; and in this step NH₃ replaces the grafted group's Cl with NH₂, releasing HCl", "what_changes": "the surface", "about": "These values are gathered from the members' own records, and the series may have further members that aren't given here. A pair of members is compared in the methods that have both. The methods disagree on it if two put it in opposite orders, each by more than any stated margin, and it's otherwise too close to tell if one is within that margin. Signs are counted likewise. A percentage is null where the mean size is within the margin. Agreement between methods doesn't show that they're right.", "quantities": [{"quantity": "the harmonic wavenumber of the mean N–H stretch of NH₂ on M, after the step, in cm⁻¹", "methods_and_checks": ["Plane-wave PAW DFT on slabs in VASP 6.6.1, with each method's force constants at its own minimum, for the atoms around the named group alone. In the quantity's name, M stands for an added group's central atom, A for one of the face's own atoms other than C, N, O or a chalcogen, and Hal for a halogen. A mean is over r²SCAN+rVV10's modes of that motion, by our code's assignment, whatever their phase or intensity, so neither it nor a highest mode need be where a member's band peaks. The other methods' modes are matched to those. Anharmonicity, which these values lack, lowers a stretch of H by about 4%, or more if it's hydrogen-bonded. Against 27 measured bands of groups on oxides and nitrides, mostly as powders or films, r²SCAN+rVV10's wavenumbers (with anharmonicity for stretches of H, and otherwise harmonic) are a median 1.5% off, or 27 cm⁻¹, with 11 too high. 25 are within 6%, and the worst is 9% off. Of 24 differences of 20 cm⁻¹ or more between like bands, 19 have the right sign, and their median error is 60%. 2 more measured bands couldn't be matched with a calculated one. 1 hadn't finished, and couldn't turn the verdict. That missed our marks, which were a median of 2.5%, nine in ten within 6%, four signs in five, and differences to 50%."], "members": [{"member": "α-cristobalite SiO₂(101) with 4.9 single silanols per nm²", "note": "Here it's the mean N–H stretch of NH₂ on Hf.", "r²SCAN+rVV10": 3521.0, "rev-vdW-DF2": 3417.0, "PBEsol": 3434.0}, {"member": "β-Si₃N₄(0001) with 6.0 NH₂ and 6.0 NH per nm²", "note": "Here it's the mean N–H stretch of NH₂ on Hf.", "r²SCAN+rVV10": 3483.0, "rev-vdW-DF2": 3382.0, "PBEsol": 3399.0}], "agreement": {"margin": 10.0, "all methods": {"on_each_member's_sign": {"agree": 2, "disagree": 0}, "on_each_pair's_order": {"agree": 1, "disagree": 0}}, "rev-vdW-DF2 against r²SCAN+rVV10": {"on_each_member's_sign": {"agree": 2, "disagree": 0}, "on_each_pair's_order": {"agree": 1, "disagree": 0}, "mean_difference": -102.0, "mean_absolute_difference_as_percent_of_the_mean_size": 2.9, "mean_absolute_difference_in_changes_between_members_as_percent_of_their_mean_size": 7.9}, "PBEsol against r²SCAN+rVV10": {"on_each_member's_sign": {"agree": 2, "disagree": 0}, "on_each_pair's_order": {"agree": 1, "disagree": 0}, "mean_difference": -85.5, "mean_absolute_difference_as_percent_of_the_mean_size": 2.4, "mean_absolute_difference_in_changes_between_members_as_percent_of_their_mean_size": 7.9}}}]}